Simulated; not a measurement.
{"formula": "NaNi2S3", "space_group": "P-3m1", "property": "band gap", "method": {"name": "HSE06, without phonons or spin–orbit coupling, but for the values that name the coupling", "program": "dft", "known_error": "In our tests on eight compounds of Cr, Fe, Co or Ni without moments, HSE06's gap was always wider than the measured one, by 0.5 to 2.3 eV, about as much as it lay above plain r²SCAN's."}, "structure": {"cell": {"a": 6.59, "c": 5.814}, "sites": [["Na", "2d", "1/3", "2/3", 0.4125], ["Ni", "1a", 0, 0, 0], ["Ni", "3e", 0.5, 0, 0], ["S", "6i", 0.1714, 0.8286, 0.8067]], "relaxed_in": "r²SCAN", "starting_structure": "a calculated one from the Alexandria database"}, "values": {"band_gap_eV": 0.97, "gap_type": "indirect", "valence_top_at": "K", "conduction_bottom_at": "M", "least_direct_gap_eV": 1.21, "least_direct_gap_at": "M", "band_gap_with_spin_orbit_eV": 0.96}, "ground_state": {"method": "r²SCAN", "program": "dft", "energy_above_hull_meV_per_atom": 21, "band_gap_eV": 0.54, "magnetic_order": "none"}, "notes_on_the_results": {"notes": ["The gap with spin–orbit coupling is HSE06's, less the 0.01 eV that the coupling takes from the gap in r²SCAN on this structure."]}, "run_times": {"this_property": ["HSE06 single point with band energies (12 atoms, 80 k-points, bands at 7 k-points): 22 s on 16 vCPUs (AMD EPYC).", "HSE06 single point (12 atoms, 80 k-points): 46 s on 16 vCPUs (AMD EPYC).", "r²SCAN+SOC single point with band energies (12 atoms, 80 k-points, with a search for the band edges over many further k-points): 10 s on 16 vCPUs (Intel Xeon).", "Together these used 21 vCPU-minutes.", "Of these, the runs added for a study of the band edges with spin–orbit coupling (methods run: r²SCAN+SOC) used 2.7 vCPU-minutes.", "A calculation may also rest on runs that weren't added for it."]}}